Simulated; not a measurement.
{"material": "amorphous SiO₂/largely crystalline HfO₂ with an oxide layer of 50% Al and 50% Eu", "family": "dipole layers between amorphous silica and largely crystalline hafnia", "design": {"dopant": "Eu", "codopant": "Al", "share": 50}, "added_cations_1e14_per_cm2": {"Al": 3.63, "Eu": 3.63}, "method": "Learned potentials made this structure. NEP89 quenched the two films, and PET-MAD relaxed them, and then, with every mass set to 25 u, melted the middle of the stack at 5000 K, held it at 3200 K for 4.5 ps, cooled it to 1400 K in 9 ps and then to 100 K, and relaxed it. r²SCAN in VASP at 420 eV (PAW, Γ point, dipole correction) then relaxed it for up to 12 steps, towards 0.12 eV/Å. Atoms tagged 0 stayed where the potentials put them, and those tagged 2 moved as one body. A threshold shift is the vacuum step of a blank, which is the same stack with a layer of HfO₂, less this stack's. The learned potential is poor for open 4f shells, so it melted Y in place of Eu, and only the DFT relaxation tells the two apart. There Eu is trivalent, with its 4f electrons held in the core, so their levels are left out of the gap. Our DFT code has no PAW file of Eu, Gd or Yb with 4f in the core, so VASP calculated these cells. The undoped ones are our DFT code's.", "check_against_measurements": {"summary": "This method missed its check against measured shifts twice. At first, against the stack with no layer, only three of La, Al, Y, Mg and Sc had the right sign, where four were asked. The blank was brought in after that, and Ti, Ta, Sr and three lanthanides were tried, the last with Y standing in for them in the melt. Differences between layers were then 0.32 V off (root mean square), where 0.25 was allowed and predicting no change gives 0.44. Against the blank, ten of the 11 shifts were too negative, and two of the three measured as positive weren't reproduced. The most negative shift was about twice the largest reported for it, and for the four new elements with negative measured shifts, differences were no better than predicting none. So the check supports a large change's direction, and not its size. Most measured doses are unknown, and two values are inferred from abstracts. The other elements, and the gap, thickness and energy, are unchecked.", "properties": {"threshold shift": {"bar": "missed, with differences between layers 0.32 V off, where 0.25 was allowed and predicting no change gives 0.44, and two of three measured positive shifts not reproduced", "least_change_taken_as_resolved": "0.75 V"}}}, "limits": "There is no silicon channel, gate metal or fixed charge, and the layer was put at the interface by hand. The potentials have no explicit long-range electrostatics. PET-MAD's energies favour large dipoles more than r²SCAN's do, so it probably exaggerates differences between layers. The slab's free faces can set its gap. The melt's height is fixed by an assumed volume for each oxide, which the added thickness mostly repeats.", "zero_of_the_shifts": "The blank only adds HfO₂ to HfO₂, which should shift nothing, yet its vacuum step lies 0.26 ± 0.05 V from that of the stack with no layer, for an unknown cause. So the zero of these shifts is unsure by about that much, and those from the blank were mostly more negative than the measured ones. This layer's mean shift is negative from the blank and positive from the stack with no layer, so the calculation doesn't show which way it moves a threshold.", "cells": 128, "threshold_shift_V": {"mean": -0.202, "standard_error": 0.072}, "added_thickness_angstrom": {"mean": 2.307, "standard_error": 0.023}, "slab_gap_r2SCAN_plus_HSE06_opening_eV": {"mean": 5.041, "standard_error": 0.051}, "energy_per_cation_from_crystalline_oxide_eV": {"mean": 0.016, "standard_error": 0.033}, "single_cells_shifts_V": [0.16, -0.25, -0.47, -2.37, -0.03, 0.86, 0.56, 0.14, -1.39, -0.68, 0.8, 0.64, 0.21, -2.25, 0.36, 0.81, -0.94, -0.33, 0.11, -1.03, -1.15, -0.79, -0.17, -0.56, 0.3, 0.85, -0.89, -0.71, 0.12, -1.34, -0.25, -0.47, -1.13, 1.13, 0.09, -1.22, -0.2, -0.02, -0.78, -1.13, -0.02, -0.45, -0.33, 0.25, 1.04, -0.13, 0.06, 1.65, -1.09, 0.35, -1.2, -0.32, 1.02, 0.46, -0.18, 0.05, -0.38, 0.2, 0.07, -1.92, -0.85, 0.59, -1.28, -0.03, -0.02, -0.11, 0.24, 0.65, -0.8, 0.48, -0.86, 0.37, 1.05, 1.19, 0.96, -0.58, 0.4, -0.27, -0.34, 0.64, -0.66, 0.72, -0.1, -0.82, 0.48, -1.66, -0.89, 0.62, -0.27, 0.12, 0.43, -0.86, 1.11, 0.51, -0.26, -0.56, -1.6, -0.24, 0.25, -0.76, 0.25, -0.4, 2.02, 0.41, 0.75, -0.4, -2.02, -0.77, -0.75, -0.64, -0.22, -1.18, -0.84, 0.08, -0.23, -0.44, -0.56, -1.24, 0.04, 1.43, -0.7, -0.87, 0.3, -0.31, -0.71, -2.24, 0.58, 0.04], "report": "Means over 128 cells, each ± its standard error. Learned potentials melted, quenched and relaxed them, and r²SCAN relaxed their middles further.\nThreshold shift from the blank: −0.20 ± 0.07 V. Single cells scatter by 0.81 V, with quartiles of −0.76, −0.21 and +0.35 V.\nThat is a dipole of −0.07 ± 0.03 D for each added cation, counted positive where the hafnia's side is positive.\nFrom the stack with no layer, the shift would be +0.06 ± 0.07 V. The check against measurements didn't settle which zero is better. The two zeros give opposite signs here.\nFormal ionic charges on the same atoms, with no electronic screening, would give −0.35 ± 0.27 V from the blank.\nMeasured with Al alone, in other stacks: +40 mV for each 10¹⁴/cm² (Suarez-Segovia et al., IEEE Electron Device Letters), and +0.12 V for 0.56 nm of its oxide (Zheng et al., IEEE Transactions on Electron Devices, 2022).\nNo measured shift was compared for Eu.\nAl: effective coordination number 4.1, with Al–O bonds of 1.79 Å. Of its oxygens, 36% also bind Si and 57% Hf. Its depths have a standard deviation of 1.9 Å.\nEu: effective coordination number 5.3, with Eu–O bonds of 2.31 Å. Of its oxygens, 40% also bind Si and 61% Hf. Its depths have a standard deviation of 1.7 Å.\nAgainst the stack with no layer, Si–O–Si bridges change by −1.9 ± 0.2 a cell, and oxygens on just one Si by +3.8 ± 0.4. Against the blank, whose HfO₂ itself opens about two bridges, they change by +0.2 ± 0.2 and −0.3 ± 0.4.\nThickness added to the stack with no layer: +2.31 ± 0.02 Å. The melt was held 2.37 Å taller, by an assumed 32.6 Å³ for each added cation with its oxygen, so this thickness mostly repeats an input.\nGap of the whole slab: 5.04 ± 0.05 eV, against 5.09 in the blank. It is r²SCAN's mean of 3.97 eV, plus the 1.07 eV that HSE06 adds in 4 of the cells.\nIn r²SCAN the highest filled state lies 93% on O, with 22% in the two unmelted outer layers. In r²SCAN the lowest empty state lies 70% on Hf, 19% on O, 6% on Eu, with 70% in the two unmelted outer layers. A state's shares are of its weight inside VASP's PAW spheres, and another division would give other shares.\nEnergy to take in a cation from Al₂O₃ (space group 167, relaxed in r²SCAN in VASP) and Eu₂O₃ (space group 206, relaxed in r²SCAN in VASP): +0.02 ± 0.03 eV. It includes what the fast quench leaves in the glass.\nThe learned potential is poor for open 4f shells, so it melted Y in place of Eu, and only the DFT relaxation tells the two apart. The undoped ones are our DFT code's.\nr²SCAN's root mean square force on the melted atoms was 0.36 eV/Å before it relaxed them. The largest force left in a cell has a median of 0.12 eV/Å, and is at most 1.12.", "run_times": ["melt and quench of 2 cells with the learned potential PET-MAD, 64 runs (164 atoms): 2,429 to 6,359 s each on 4 vCPUs (AMD EPYC, Intel Xeon).", "r²SCAN relaxation in VASP, 128 runs (164 atoms): 1,006 to 4,947 s each on 16 vCPUs (AMD EPYC, Intel Xeon).", "HSE06 single point in VASP, 4 runs (164 atoms): 1,212 to 1,855 s each on 16 vCPUs (AMD EPYC)."]}